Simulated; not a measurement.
{"film": "amorphous In–Ga oxide (In:Ga = 2:1)", "defect": "one added Cl", "series": "Added Cl atoms in amorphous In–Ga oxide (In:Ga = 2:1), from site to site", "method": "Plane-wave PAW DFT in our DFT code, at the one k-point (¼, ¼, ¼) and at the film's own fixed lattice. r²SCAN found the structures, with the middle of a smooth cutoff at 330 eV in the searches and then at 540 eV. HSE06, DD-PBE0 and HISS are single points at those structures, at 510 eV. DD-PBE0 has 1/ε∞ = 0.259 of exact exchange, by the film's calculated ε∞, and HISS is a double range-separated hybrid. An even number of electrons was relaxed without spin, and then tested for a lower magnetic state in r²SCAN, but not in the hybrids. \"HSE06, relaxed\" is no single point, but has each structure converged again in HSE06. At each charge DFT relaxed starting structures about the site. Where a first round of those gave a form of the wanted sort, with an even number of electrons, a learned potential proposed more. The lowest form of that sort was taken, which needn't be the lowest in the cell. Where hops were searched, it then settled, step by step, into any lower minimum that it reaches with its charge kept, either over less than 0.2 eV or, if that minimum is no hop away, by a way no higher than its lowest hop. The film wasn't annealed about it. Only the ion Cl⁻ was searched, between the film's atoms or in the place of an O that it pushes out. The first starts lay within about 3.5 Å of the chosen O, and were followed wherever they relaxed to. A formation energy has the Fermi level at the same method's conduction edge, counts Cl from ½Cl₂ at rest, and has Kumagai and Oba's correction for a charge's images. The edges are from a 2×2×2 mesh through Γ. Electrons that spread over more than a quarter of the atoms are the band's, and give no value. Atoms' charges and spins, lengths and harmonic wavenumbers are r²SCAN's, the last with all but the defect's own atoms held. A free energy adds the ideal gases, those atoms' modes and an O₂'s spin states, less the chosen O's three modes for each O of the film that those atoms include or replace, and no other change in the film's vibrations or edges. To see whether the glass itself had relaxed, each of r²SCAN's forms was undone and relaxed, which can miss a gain. A form one hop away wasn't, and may include one. It's the end of a hop that was recorded, and others may end lower. In, Ga and Zn count as bonded to O, F or N within 2.65, 2.35 and 2.5 Å, and to Cl within 0.35 more. Two anions are bonded within 2.1 Å, or 2.3 with Cl. A metal's count of O leaves out an added O₂. Its bond to O is broken or made if it passes that length by 0.15 Å on both sides. Coordinates are in Å from the middle of the defect's anions, or from the O that has most of a lone hole, as are a form's distances to the chosen site and to other forms. The film's change leaves out any atom that is added or taken out, with its bonds.", "film's_making": "The film is modelled by 8 cubic, periodic and stoichiometric cells of 180 atoms, with no surface and no hydrogen of their own. A learned potential cooled each from a melt, at 10 K/ps from 1,900 to 700 K, at no pressure. r²SCAN relaxed the cells to zero pressure, though a cube keeps a shear stress of about 1 GPa, and aged them: it put a vacancy (neutral, and +2) or a proton at each O, or a hydride beside each metal atom, relaxed, undid that and relaxed again, and kept any form that was over 0.04 eV lower with no O–O or metal–metal bond. A wider search can still find lower ones. A sputtered or ALD film isn't made so, and its structure may differ.", "known_errors": "At 30 sites of ten such defects in three compositions, r²SCAN's search was repeated with up to twice the starts and other random shakes. Of their 55 forms, 51 kept their energy within 0.05 eV. The other four differed by 0.3 to 0.5 eV (20 to 35% of r²SCAN's mean gap), two each way, so a search can miss a lower form. In cells four times as large, relaxed again in r²SCAN at the lower cutoff and with no new search, 55 formation energies moved by 0.13 eV, and 39 levels by 0.12 (root mean squares; both about 9% of that gap). Those of charged added O, of two holes and of two trapped electrons moved by up to 0.5. At the same structures, 16 r²SCAN levels differed in VASP by 0.04 eV, and 47 formation energies by 0.08 (root mean squares; 3 and 6% of that gap).", "lab_check": "No energy or level of this defect in an amorphous film was compared with a measurement, so those and their trends with composition are unchecked. In crystals, the enthalpies of making ZnCl₂, GaCl₃ and InCl₃ from their metals' oxides and Cl₂, with O₂ given off, were compared with measured ones, at 298 K and with r²SCAN's harmonic modes. HSE06's were 0.06 eV off for each Cl (a root mean square; 25% of these small enthalpies), within our bar of 0.2 eV, r²SCAN's 28%, DD-PBE0's 24% and HISS's 9%. HSE06's changes between metals were off by 12% of the measured changes, within our bar of 50%. None has dispersion, which would lower these open crystals, so errors may cancel there. HSE06's gap of amorphous InGaZnO₄ is 21% under measured ones, and DD-PBE0's and HISS's are 8 to 9% over.", "cell": {"atoms": "In48 Ga24 O108", "side_Å": 13.28, "film's_density_g/cm³": 6.44}, "site": "cell 6, site 78, an O that was chosen at random, apart from its cell's others", "cell's_gap_eV": {"r²SCAN": 1.55, "HSE06": 2.56, "DD-PBE0": 3.34, "HISS": 3.52, "HSE06, relaxed": 2.62}, "calculated_static_permittivity_in_the_correction": 14.8, "charges": [{"charge": "−1", "starting_structures": "54", "it_is": "a chloride ion", "its_anions": [{"atom": "Cl", "its_metals_(and_how_many_O_each_has)": "Ga at 2.51 Å (5 O)", "Bader_charge_e": -0.72}], "from_the_chosen_site_Å": 6.79, "film's_change": {"furthest_move": "Ga by 0.79 Å", "move_over_0.5_Å": "1 Ga and 3 O", "bonds_broken": "1 Ga–O", "bonds_made": "2 Ga–O"}, "atoms_within_3.5_Å_xyz": "Cl 0.00 0.00 0.00; Ga 0.54 1.53 -1.91; O -0.49 -0.23 -2.68; O 1.48 1.50 1.86; O -0.61 -0.74 2.72; Ga -0.25 1.50 2.45; In -1.03 -2.15 -1.94; O -1.19 2.31 -1.66; In -2.44 0.61 -1.80; O -1.25 -2.86 0.48; O 2.14 0.60 -2.25; Ga -1.86 -1.76 1.86; O 1.02 -2.74 -1.24; In 2.39 -1.31 -1.79; O -2.05 1.67 2.00; In 0.81 -3.13 0.88; O -2.87 -1.31 -1.18; In 2.93 0.09 1.68; O 1.67 2.80 -0.87; O 2.48 -1.92 1.49", "its_own_atoms'_wavenumbers_cm⁻¹": [259, 182, 104], "highest_filled_Kohn–Sham_level,_where_it's_over_the_valence_edge_and_lies_at_the_defect,_from_the_conduction_edge_eV": {"HSE06": -2.13, "DD-PBE0": -2.9, "HISS": -3.04, "HSE06, relaxed": -2.17}, "formation_energy_eV": {"r²SCAN": -0.25, "HSE06": -0.07, "DD-PBE0": -0.44, "HISS": -0.65, "HSE06, relaxed": -0.11}, "of_which_the_images'_correction_in_r²SCAN_eV": 0.11, "to_add_for_a_free_energy_eV": {"against": "1 bar of Cl₂", "100 °C": 0.33}}], "note_on_the_runs": "A run of rough relaxations has up to four, with the time of all and the steps of the longest.", "run_times": ["rough r²SCAN relaxations of a search, in our DFT code, 16 runs (180 to 181 atoms): 193 to 1,579 s each on 4 vCPUs (AMD EPYC, Intel Xeon).", "relaxations with a learned potential, and not DFT (181 atoms): 8 s on one shared H100.", "r²SCAN relaxation and single point, in our DFT code, 2 runs (180 to 181 atoms): 166 to 231 s each on 8 vCPUs (AMD EPYC).", "single points in HSE06, DD-PBE0, HISS, with the search for lower states, in our DFT code (181 atoms): 49 s on one H100.", "HSE06 relaxation and single point, in our DFT code (181 atoms): 24 s on one H100.", "r²SCAN force constants by finite differences, in our DFT code, 2 runs (180 to 181 atoms): 358 to 696 s each on 8 vCPUs (AMD EPYC, Intel Xeon).", "the molecule Cl₂ in each method, with its modes, in our DFT code (2 atoms): 129 s on 8 vCPUs (AMD EPYC).", "rough r²SCAN relaxations of a search, in our DFT code (180 atoms): 60 s on 8 vCPUs (AMD EPYC).", "single points in HSE06, DD-PBE0, HISS, with the search for lower states, in our DFT code (180 atoms): 38 s on one H200.", "HSE06 relaxation and single point, in our DFT code (180 atoms): 20 s on one H200.", "single points in r²SCAN, HSE06, DD-PBE0, HISS, with the search for lower states, in our DFT code (180 atoms): 132 s on one H200.", "single points in HSE06, with the search for lower states, in our DFT code (180 atoms): 38 s on one H200."]}